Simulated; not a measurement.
{"material": "Zn0.67Mg0.33O with S on 2.08% of the anion sites, stress-free", "wanted": "its permittivity, stiffness and piezoelectric constants", "series": ["Zn0.67Mg0.33O with n S on anion sites, in a cell of 48 formula units, stress-free: the number n changes"], "method": "Plane-wave PAW DFT in our DFT code, at 0 K, in a neutral periodic cell of 48 formula units, Zn32Mg16O47S, with a smooth cutoff centred at 570 eV (510 in HSE06). Structures were searched with the learned potential PET-MAD, and relaxed on the forces of r²SCAN+rVV10. The cations are in one fixed quasi-random arrangement. Vacancies and guest anions are on the lowest sites that a search of the stress-free phase found. The cell's a and c are relaxed, and it keeps its hexagonal shape. Values in r²SCAN, PBEsol, LDA and HSE06 are each relaxed again in that functional, on its own lattice. Gaps are between the last filled and the first empty level on four k-points that include Γ, after a search for lower electronic states. Optical permittivities and Born charges are by perturbation theory, on k-points that our DFT code refines. The ions' harmonic response, the stiffness and the Berry phases are by finite differences on a shifted 2×2×2 k-mesh, and in HSE06 on those four points.", "definitions": "Permittivities are relative and at fixed strain, stiffnesses are at fixed field, and piezoelectric constants are the proper ones. All are those of one domain, with no part from moving walls, hopping defects or a change of phase. Axis 3 is c, from a cation to the anion that it bonds along c, and the tensors are averaged about it. d33f = e33/C33 and e31f = e31 − e33·C13/C33 are a clamped film's, kt² = e33²/(e33² + ε₀·ε33·C33), and the sound speed is the longitudinal one at open circuit. The effective polar frequency is that at which one vibration with all the Born charges' strength would give the ions' part of the permittivity. The shifts are means along axis 3, for a field or a strain along it, and linearity is tested only there. Coordinations are Hoppe's effective ones.", "known_errors": ["Mean errors of r²SCAN+rVV10 against measurements at room temperature, with marks that were set beforehand: undoped wurtzites' stiffness, 5% on 15 values (mark 10%); undoped wurtzites' piezoelectric constants, 17% on 6 values (mark 20%); undoped wurtzites' static permittivity, 8% on 5 values (mark 15%); d33 in wurtzite alloys other than AlScN, 57% on 4 values (mark 30%), which misses; their gain in d33, 37% on 6 changes with doping (mark 50%); wurtzites' optical permittivity, 12% on 11 values (mark 10%) and 37% on 5 changes with doping (mark 50%), which misses.", "For ZnO and its alloys alone, the sizes were off by these amounts: static permittivity +12 to +18% (2 values); constants e +9 to +43% (3 values); constants d +71 to +122% (2 values); stiffness −19 to +14% (5 values); optical permittivity +13 to +20% (7 values).", "Most alloys' measured values are films' or resonators', and laboratories differ by up to about half, so that error may not all be the method's. Strained films, GaN's piezoelectric constants and hosts other than AlN, GaN and ZnO weren't checked against measurements.", "Against denser k-meshes, in three alloys, the semilocal permittivities, stiffnesses and e33 moved by 0.2% at most, and the shears' e by under 2%.", "In 8 polar cells VASP, along our DFT code's patterns of shifts, differed on average by 12.6% in the ions' part of ε33, 1.2% in e33 and 0.3% in C33.", "In 12 nitride alloys, the standard deviation between two or three quasi-random arrangements was 0 to 8% in e33, 1 to 12% in d33f and 0 to 5% in ε33."], "phases": {"wurtzite": {"static_permittivity_33": {"r²SCAN+rVV10": 8.35, "r²SCAN": 8.44, "PBEsol": 9.14, "LDA": 8.63, "HSE06": 8.18}, "static_permittivity_11": {"r²SCAN+rVV10": 7.34, "r²SCAN": 7.42, "PBEsol": 8.07, "LDA": 7.65, "HSE06": 7.14}, "optical_permittivity_33": {"r²SCAN+rVV10": 3.78, "r²SCAN": 3.75, "PBEsol": 4.25, "LDA": 4.15, "HSE06": 3.44}, "optical_permittivity_11": {"r²SCAN+rVV10": 3.71, "r²SCAN": 3.68, "PBEsol": 4.15, "LDA": 4.06, "HSE06": 3.38}, "e33_C_per_m2": {"r²SCAN+rVV10": 1.46, "r²SCAN": 1.39, "PBEsol": 1.39, "LDA": 1.46, "HSE06": 1.32}, "e31_C_per_m2": {"r²SCAN+rVV10": -0.65, "r²SCAN": -0.62, "PBEsol": -0.62, "LDA": -0.66, "HSE06": -0.57}, "e15_C_per_m2": {"r²SCAN+rVV10": -0.48, "r²SCAN": -0.45, "PBEsol": -0.46, "LDA": -0.49, "HSE06": -0.42}, "d33_pm_per_V": {"r²SCAN+rVV10": 15.5, "r²SCAN": 14.1, "PBEsol": 14.9, "LDA": 15.0, "HSE06": 12.5}, "d31_pm_per_V": {"r²SCAN+rVV10": -7.1, "r²SCAN": -6.5, "PBEsol": -6.9, "LDA": -7.0, "HSE06": -5.7}, "d15_pm_per_V": {"r²SCAN+rVV10": -11.2, "r²SCAN": -10.5, "PBEsol": -11.4, "LDA": -11.7, "HSE06": -9.0}, "d33f_pm_per_V": {"r²SCAN+rVV10": 7.58, "r²SCAN": 7.21, "PBEsol": 7.47, "LDA": 7.25, "HSE06": 6.79}, "e31f_C_per_m2": {"r²SCAN+rVV10": -1.46, "r²SCAN": -1.36, "PBEsol": -1.37, "LDA": -1.47, "HSE06": -1.24}, "thickness_coupling_kt2_percent": {"r²SCAN+rVV10": 13.0, "r²SCAN": 11.9, "PBEsol": 11.4, "LDA": 12.2, "HSE06": 11.0}, "C33_GPa": {"r²SCAN+rVV10": 193, "r²SCAN": 193, "PBEsol": 186, "LDA": 202, "HSE06": 194}, "C11_GPa": {"r²SCAN+rVV10": 205, "r²SCAN": 203, "PBEsol": 194, "LDA": 210, "HSE06": 206}, "C12_GPa": {"r²SCAN+rVV10": 121, "r²SCAN": 117, "PBEsol": 113, "LDA": 126, "HSE06": 112}, "C13_GPa": {"r²SCAN+rVV10": 108, "r²SCAN": 103, "PBEsol": 100, "LDA": 112, "HSE06": 98}, "C44_GPa": {"r²SCAN+rVV10": 42, "r²SCAN": 43, "PBEsol": 40, "LDA": 42, "HSE06": 47}, "sound_speed_along_c_km_per_s": {"r²SCAN+rVV10": 6.82, "r²SCAN": 6.81, "PBEsol": 6.66, "LDA": 6.84, "HSE06": 6.81}, "gap_eV": {"r²SCAN+rVV10": 1.98, "r²SCAN": 2.02, "PBEsol": 1.43, "LDA": 1.53, "HSE06": 3.12}, "lattice_constants_A": {"r²SCAN+rVV10": [3.25, 5.174], "r²SCAN": [3.259, 5.193], "PBEsol": [3.256, 5.195], "LDA": [3.216, 5.134], "HSE06": [3.267, 5.201]}, "what_explains_them_in_r²SCAN+rVV10": {"c_over_a": 1.592, "mean_u": 0.3832, "least_and_most_buckling_of_a_column_A": [0.45, 0.62], "volume_per_cation_site_A3": 23.67, "density_g_per_cm3": 4.772, "by_element": {"Zn": {"coordination": 3.9, "bond_A": 1.976, "bader_charge_e": 1.27, "born_charge_11_33_e": [2.01, 2.05], "shift_against_O_pm_per_MV_per_cm": 0.3, "shift_against_O_pm_per_percent_of_strain": 1.3}, "Mg": {"coordination": 4.0, "bond_A": 1.964, "bader_charge_e": 1.74, "born_charge_11_33_e": [1.89, 2.0], "shift_against_O_pm_per_MV_per_cm": 0.27, "shift_against_O_pm_per_percent_of_strain": 1.55}, "O": {"coordination": 4.0, "bond_A": 1.97, "bader_charge_e": -1.43, "born_charge_11_33_e": [-1.98, -2.04]}, "S": {"coordination": 4.0, "bond_A": 2.25, "bader_charge_e": -1.04, "born_charge_11_33_e": [-1.43, -1.57], "shift_against_O_pm_per_MV_per_cm": 0.03, "shift_against_O_pm_per_percent_of_strain": -0.61}}, "vacancies'_and_guest_anions'_sites": [{"what": "S", "bonded_sites": ["Zn", "Zn", "Zn", "Zn"]}], "effective_polar_frequency_11_33_per_cm": [438, 403], "ions'_part_of_the_permittivity_33": {"linear": 4.57, "between fields of ±1 MV/cm": 4.57}, "with_the_ions_clamped": {"e33_C_per_m2": -0.48, "C33_GPa": 290}, "ions'_part_of_e33_C_per_m2": {"linear": 1.94, "between strains of ±0.5%": 1.94}}}}, "changes": {"from": "ZnO with Mg on 33.3% of the cation sites, stress-free", "the wurtzite phase's static permittivity along c": {"r²SCAN+rVV10": 0.13, "r²SCAN": 0.12, "PBEsol": 0.12, "LDA": 0.14, "HSE06": 0.12, "methods_agree_on_the_sign": "yes"}, "the wurtzite phase's e33, in C/m²": {"r²SCAN+rVV10": 0.01, "r²SCAN": 0.0, "PBEsol": 0.01, "LDA": 0.01, "HSE06": 0.01, "methods_agree_on_the_sign": "too close to tell"}, "the wurtzite phase's d33 with its plane clamped, in pm/V": {"r²SCAN+rVV10": 0.23, "r²SCAN": 0.17, "PBEsol": 0.21, "LDA": 0.23, "HSE06": 0.14, "methods_agree_on_the_sign": "yes"}, "the wurtzite phase's thickness coupling kt², in %": {"r²SCAN+rVV10": 0.2, "r²SCAN": 0.2, "PBEsol": 0.2, "LDA": 0.3, "HSE06": 0.1, "methods_agree_on_the_sign": "too close to tell"}, "the wurtzite phase's C33, in GPa": {"r²SCAN+rVV10": -4, "r²SCAN": -4, "PBEsol": -4, "LDA": -4, "HSE06": -4, "methods_agree_on_the_sign": "yes"}}, "r²SCAN+rVV10_structure_of_the_wurtzite_phase": {"cell_A": [[9.751, 0.0, 0.0], [0.0, 11.26, 0.0], [0.0, 0.0, 10.348]], "fractional_positions": {"Zn": "0.0001 0.0001 0.9989; 0.1696 0.2442 0.0012; 0.0001 0.1650 0.2513; 0.0003 0.0010 0.4998; 0.1667 0.2533 0.4994; 0.0003 0.1700 0.7478; 0.1885 0.4059 0.7616; 0.9988 0.6681 0.2414; 0.1660 0.9173 0.2520; 0.9993 0.4987 0.4723; 0.0004 0.6898 0.7594; 0.1684 0.9217 0.7513; 0.3345 0.1664 0.2539; 0.5012 0.4161 0.2535; 0.5013 0.2500 0.5018; 0.3392 0.5028 0.0042; 0.4991 0.7501 0.0004; 0.5011 0.9159 0.2509; 0.4997 0.7482 0.5014; 0.4989 0.9122 0.7519; 0.8319 0.2442 0.0013; 0.6659 0.1649 0.2520; 0.6662 0.9981 0.5005; 0.8323 0.2517 0.4992; 0.6623 0.1636 0.7513; 0.8124 0.4054 0.7621; 0.6609 0.5021 0.0024; 0.8331 0.9165 0.2511; 0.6705 0.4990 0.5000; 0.8338 0.7491 0.5002; 0.6681 0.6666 0.7493; 0.8327 0.9236 0.7507", "Mg": "0.1680 0.4150 0.2392; 0.0002 0.5007 0.9923; 0.1680 0.7529 0.0021; 0.1633 0.7511 0.4993; 0.3333 0.0004 0.0022; 0.4995 0.2516 0.0014; 0.3339 0.9991 0.4993; 0.3369 0.1622 0.7501; 0.5000 0.4167 0.7490; 0.3343 0.6685 0.2528; 0.3315 0.4988 0.4990; 0.3315 0.6656 0.7496; 0.6666 0.9998 0.9998; 0.8311 0.4150 0.2387; 0.8318 0.7529 0.9998; 0.6663 0.6679 0.2511", "O": "0.9997 0.9992 0.1909; 0.1673 0.2464 0.1917; 0.0000 0.1681 0.4430; 0.1703 0.4154 0.4292; 0.0007 0.0024 0.6915; 0.1725 0.2448 0.6916; 0.0005 0.1669 0.9396; 0.1722 0.4142 0.9521; 0.9997 0.4990 0.1856; 0.1696 0.7510 0.1917; 0.9991 0.6699 0.4329; 0.1669 0.9175 0.4427; 0.1701 0.7564 0.6907; 0.0002 0.6721 0.9489; 0.1681 0.9182 0.9428; 0.3340 0.0001 0.1928; 0.5001 0.2502 0.1917; 0.3341 0.1661 0.4448; 0.5003 0.4168 0.4449; 0.3364 0.9990 0.6898; 0.4989 0.2506 0.6940; 0.3370 0.1648 0.9404; 0.4996 0.4160 0.9391; 0.3357 0.5022 0.1949; 0.5000 0.7494 0.1924; 0.3303 0.6663 0.4437; 0.4996 0.9151 0.4421; 0.3384 0.5000 0.6898; 0.4991 0.7471 0.6927; 0.3316 0.6677 0.9407; 0.4994 0.9172 0.9436; 0.6665 0.9994 0.1902; 0.8330 0.2464 0.1918; 0.6662 0.1652 0.4428; 0.8297 0.4141 0.4288; 0.6629 0.9988 0.6920; 0.8281 0.2449 0.6911; 0.6635 0.1655 0.9428; 0.8284 0.4139 0.9520; 0.6646 0.5022 0.1927; 0.8299 0.7511 0.1892; 0.6670 0.6662 0.4415; 0.8338 0.9169 0.4421; 0.6624 0.5000 0.6914; 0.8301 0.7575 0.6921; 0.6671 0.6678 0.9417; 0.8325 0.9183 0.9418", "S": "0.9999 0.5000 0.6916"}}, "run_times": ["one phase's search with PET-MAD, and its r²SCAN+rVV10 relaxations in our DFT code, 2 runs (96 atoms): 375 to 912 s each on 8 vCPUs (Intel Xeon).", "r²SCAN+rVV10 relaxations and responses to fields and strains, for 1 phase, in our DFT code (96 atoms): 111 s on one H100.", "the phases relaxed again in r²SCAN, in our DFT code, with steps from PET-MAD (96 atoms): 91 s on 8 vCPUs (Intel Xeon).", "r²SCAN relaxations and responses to fields and strains, for 1 phase, in our DFT code (96 atoms): 74 s on one H100.", "the phases relaxed again in PBEsol, in our DFT code, with steps from PET-MAD (96 atoms): 52 s on 8 vCPUs (AMD EPYC).", "PBEsol relaxations and responses to fields and strains, for 1 phase, in our DFT code (96 atoms): 70 s on one H100.", "the phases relaxed again in LDA, in our DFT code, with steps from PET-MAD (96 atoms): 182 s on 8 vCPUs (Intel Xeon).", "LDA relaxations and responses to fields and strains, for 1 phase, in our DFT code (96 atoms): 61 s on one H100.", "HSE06 relaxations and responses to fields and strains, for 1 phase, in our DFT code (96 atoms): 237 s on one H100."]}